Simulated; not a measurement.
{"formula": "CaH4P2O8", "space_group": "P-1", "property": "Bader charges", "method": {"name": "r²SCAN, with Bader's analysis of the density", "program": "our DFT code", "known_error": "In our tests on over 100 crystals, our DFT code's and VASP's mean charges of an element differed by 0.01 e in the median, and by about 0.3 e at most, in perchlorates, where our DFT code's match a calculation with all the electrons."}, "notes": ["Sites are numbered by element in the order of the structure's list, and are given only where an element's atoms differ by 0.05 e or more.", "A Bader charge is not an oxidation state: in a salt it's usually smaller, and in an alloy it also counts how the atoms share the space.", "Our own script averages the atoms' charges, and gives any maximum of the density on a bond between two like atoms of a non-metal or metalloid to those atoms.", "The remaining notes are on the crystal's structure and ground state.", "The gap in r²SCAN is typically 20 to 30% too narrow, by our tests."], "caution": "The crystal's structure or ground state is in some doubt; see the notes after the results.", "values": {"mean_charges_e": {"Ca": 1.68, "H": 0.66, "P": 3.87, "O": -1.51}, "charges_of_unlike_sites_e": {"O1": -1.58, "O2": -1.43, "O3": -1.5, "O4": -1.46, "O5": -1.5, "O6": -1.47, "O7": -1.56, "O8": -1.57}, "mean_basin_volumes_Å3": {"Ca": 13.0, "H": 1.4, "P": 2.9, "O": 17.0}}, "structure": {"cell": {"a": 5.539, "b": 8.034, "c": 8.008, "alpha": 102.4, "beta": 105.17, "gamma": 100.3}, "sites": [["Ca", "2i", 0.1976, 0.8483, 0.4728], ["H", "1a", 0, 0, 0], ["H", "1e", 0.5, 0.5, 0], ["H", "2i", 0.0979, 0.6847, 0.7991], ["H", "2i", 0.1406, 0.5342, 0.1856], ["H", "2i", 0.4564, 0.1625, 0.0477], ["P", "2i", 0.2261, 0.2057, 0.2842], ["P", "2i", 0.4298, 0.7418, 0.1597], ["O", "2i", 0.0718, 0.0809, 0.36], ["O", "2i", 0.0822, 0.3651, 0.2798], ["O", "2i", 0.1921, 0.1157, 0.0848], ["O", "2i", 0.151, 0.6515, 0.1627], ["O", "2i", 0.4128, 0.3945, 0.8518], ["O", "2i", 0.3758, 0.7966, 0.9789], ["O", "2i", 0.5051, 0.2833, 0.3886], ["O", "2i", 0.4712, 0.1013, 0.6792]], "relaxed_in": "r²SCAN", "starting_structure": "a calculated one from the Materials Project"}, "ground_state": {"method": "r²SCAN", "program": "our DFT code", "energy_above_hull_meV_per_atom": 63, "magnetic_order": "none"}, "notes_on_the_results": {"notes": ["The remaining notes are on the crystal's structure and ground state.", "The crystal's relaxation moved far from the starting structure.", "The crystal lies 63 meV per atom above another structure of this formula, one from the Materials Project in space group P-1 too but with its atoms arranged differently."]}, "run_times": {"this_property": ["Our DFT code, r²SCAN single point with Bader charges (30 atoms, 140 k-points): 26 s on 16 vCPUs (AMD EPYC)."]}}